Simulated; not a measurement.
{"formula": "Rb2TaPo3O12", "space_group": "R-3m", "property": "electric field gradients and quadrupole couplings", "method": {"name": "r²SCAN", "program": "dft", "known_error": "In our tests on 74 crystals, 83 quadrupole couplings of various elements lay typically 10% from the measured ones, and within 25% four times in five, though small ones can be far off."}, "notes": ["The gradients are for atoms at rest. Vzz is the tensor's principal value of largest size. A coupling is the size of eQVzz/h, for the isotope's tabulated quadrupole moment Q (Stone, IAEA, INDC(NDS)-0833, 2021). A site's number counts its element's sites in the structure's order.", "Spin–orbit coupling is left out, which can move the gradients at and beside Ta and Po. In our tests it moved some heavy elements' by next to nothing, and Bi's in Bi₂Se₃ by over half.", "We haven't compared a gradient at Po with measurement, so the known error doesn't cover it.", "The remaining notes are on the crystal's structure and ground state.", "Nearly all the compounds of Po from which the hull is built are copies of like elements' compounds, so a missing competing phase is likelier than usual."], "caution": "Some of these results are doubtful; see the notes after them.", "structure": {"cell": {"a": 7.621, "c": 18.358}, "sites": [["Rb", "6c", 0, 0, 0.3673], ["Ta", "3a", 0, 0, 0], ["Po", "9d", 0.5, 0, 0.5], ["O", "18h", 0.1246, 0.8754, 0.9406], ["O", "18h", 0.1317, 0.8683, 0.195]], "relaxed_in": "r²SCAN", "starting_structure": "a guess, made by putting other elements into another crystal's structure, with its cell estimated from like compounds, by learned potentials and a fit to DFT's volumes"}, "values": {"sites": {"Rb": {"Vzz_1e21_V_per_m2": -0.23, "asymmetry": 0.0, "Vzz_axis": "along c", "isotope": "87Rb", "quadrupole_coupling_size_MHz": 0.745, "highest_NQR_line_MHz": 0.373}, "Ta": {"Vzz_1e21_V_per_m2": -2.36, "asymmetry": 0.0, "isotope": "181Ta", "quadrupole_coupling_size_MHz": 181, "highest_NQR_line_MHz": 38.7}, "Po": {"Vzz_1e21_V_per_m2": -12.0, "asymmetry": 0.51}, "O1": {"Vzz_1e21_V_per_m2": 11.3, "asymmetry": 0.13, "isotope": "17O", "quadrupole_coupling_size_MHz": 7.02, "highest_NQR_line_MHz": 2.1}, "O2": {"Vzz_1e21_V_per_m2": 14.6, "asymmetry": 0.58, "isotope": "17O", "quadrupole_coupling_size_MHz": 9.02, "highest_NQR_line_MHz": 2.56}}}, "ground_state": {"method": "r²SCAN", "program": "dft", "energy_above_hull_meV_per_atom": 65, "magnetic_order": "none"}, "notes_on_the_results": {"notes": ["At Ta, Po, O1 and O2, a coarser mesh of k-points may change the gradient by up to a quarter, or by 0.04 × 10²¹ V/m² where it is small.", "The remaining notes are on the crystal's structure and ground state.", "The ground state's Fermi level lies about 0.9 eV above a gap of about 0.4 eV, with 1 electron between them for every 18 atoms."]}, "run_times": {"this_property": ["r²SCAN single point with electric field gradients, 2 runs (18 atoms): 17 s (7×7×7 k-mesh) and 20 s (676 k-points) on 16 vCPUs (Intel Xeon)."]}}